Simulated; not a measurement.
{"formula": "V3MoO6", "space_group": "R3", "property": "Bader charges", "method": {"name": "r²SCAN+U (U = 1 eV on V and 2.7 eV on Mo), with Bader's analysis of the density", "program": "our DFT code", "known_error": "In our tests on over 100 crystals, our DFT code's and VASP's mean charges of an element differed by 0.01 e in the median, and by about 0.3 e at most, in perchlorates, where our DFT code's match a calculation with all the electrons."}, "notes": ["A Bader charge is not an oxidation state: in a salt it's usually smaller, and in an alloy it also counts how the atoms share the space.", "Our own script averages the atoms' charges, and gives any maximum of the density on a bond between two like atoms of a non-metal or metalloid to those atoms.", "The remaining notes are on the crystal's structure and ground state.", "The gap in r²SCAN+U may be too narrow, but a U on Mo or W can also open a gap in a crystal that is really a metal.", "r²SCAN+U can choose the wrong magnetic order, or give one to a crystal that really has none.", "In r²SCAN+U, our DFT code puts Mo₂O₃, of which our lists have no measured sample, 0.2 eV per Mo below a mixture of Mo and MoO₂, while VASP, whose U acts on differently defined d orbitals, puts it 0.1 above. So the energy of a reaction in which trivalent Mo changes its valence is unsure by a few tenths of an eV per Mo, which can bear on the energy above the hull."], "structure": {"cell": {"a": 5.098, "c": 14.123}, "sites": [["V", "3a", 0, 0, 0], ["V", "3a", 0, 0, 0.1992], ["V", "3a", 0, 0, 0.5005], ["Mo", "3a", 0, 0, 0.6973], ["O", "9b", 0.0048, 0.687, 0.5975], ["O", "9b", 0.0143, 0.3066, 0.1011]], "relaxed_in": "r²SCAN+U (U = 1 eV on V and 2.7 eV on Mo)", "starting_structure": "a calculated one from the Materials Project"}, "values": {"mean_charges_e": {"V": 1.94, "Mo": 1.97, "O": -1.3}, "mean_basin_volumes_Å3": {"V": 7.9, "Mo": 12.0, "O": 11.7}}, "ground_state": {"method": "r²SCAN+U", "program": "our DFT code", "energy_above_hull_meV_per_atom": 13, "magnetic_order": "antiferromagnetic"}, "run_times": {"this_property": ["Our DFT code, r²SCAN+U single point with Bader charges (20 atoms, 256 k-points, spin-polarised): 23 s on 16 vCPUs (AMD EPYC)."]}}